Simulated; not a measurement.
{"formula": "CaMg14Sn", "space_group": "Amm2", "property": "relaxed structure and formation energy", "method": {"name": "r²SCAN", "program": "dft", "known_error": "On alloys and other crystals with few anions or none in our tests, it missed measured formation enthalpies by 0.05 eV per atom and volumes by 1.5% on average. Its competing phases and elements may have used any of our builds. Put on one zero, their energies agreed within 0.13 meV per atom in nine of ten, but about one magnetic run in fifty ended in another state."}, "notes": ["A learned potential took the relaxation's first steps, and DFT finished it. No distortion of lower symmetry was looked for, except any that an order of spins or orbitals brings, so the crystal may be unstable against one.", "The values with spin–orbit coupling rest on a further run, with no atom moved. All the others leave it out.", "The hull is built from a list of measured and predicted phases of these elements, in the same method. Most of those were relaxed by a learned potential and then loosely by DFT, which in a few left the potential's cell as it was.", "The states at the Fermi level are averaged over about 0.1 eV.", "A label such as Mg1 counts that element's sites, in the structure's order.", "The formation energy is relative to fcc Ca, hcp Mg and grey Sn.", "The relaxed crystal is itself among the listed phases, one from the Materials Project.", "r²SCAN puts grey tin, the reference for Sn, about 0.1 eV per atom too far below white tin, the metal (against the real difference in Mehl et al., arXiv:2010.07168). So a metal's formation energy can be about 0.1 eV too high for each Sn atom, as our fit to measured intermetallics also finds, with a wide scatter. That changes its energy above the hull only where elemental Sn is a competing phase."], "caution": "Some of these results are doubtful; see the notes after them.", "values": {"formation_energy_eV_per_atom": -0.037, "energy_above_hull_meV_per_atom": 84, "cohesive_energy_eV_per_atom": 1.87, "band_gap_eV": 0.0, "states_at_fermi_level_per_eV_per_atom": 0.42, "unenhanced_sommerfeld_coefficient_mJ_per_K2_per_mol_of_atoms": 1.0, "density_g_per_cm3": 2.2, "volume_Å3_per_atom": 23.49, "magnetic_order": "none", "formation_energy_with_spin_orbit_eV_per_atom": -0.037, "band_gap_with_spin_orbit_eV": 0.0, "states_at_fermi_level_with_spin_orbit_per_eV_per_atom": 0.42, "dimensions_of_bonding": 3, "is_polar": true, "nearest_neighbours_Å": {"Mg–Mg": 3.11, "Mg–Sn": 3.15, "Ca–Sn": 3.18}, "neighbours": {"Ca": "2 Sn at 3.18 Å and 10 Mg (2 at 3.23, 2 at 3.27 and 6 at 3.28 Å)", "Mg1, Mg2 and Mg6": "12 Mg at 3.13 to 3.29 Å [anticuboctahedron]", "Mg3": "11 Mg at 3.17 to 3.27 Å and 1 Sn at 3.19 Å [anticuboctahedron]", "Mg4": "11 Mg at 3.13 to 3.30 Å and 1 Ca at 3.28 Å [anticuboctahedron]", "Mg5": "8 Mg at 3.11 to 3.26 Å, 2 Sn at 3.15 and 3.35 Å and 2 Ca at 3.23 and 3.27 Å [anticuboctahedron]", "Mg7": "10 Mg at 3.13 to 3.30 Å, 1 Sn at 3.25 Å and 1 Ca at 3.28 Å [anticuboctahedron]", "Sn": "10 Mg at 3.15 to 3.35 Å and 2 Ca at 3.18 Å [anticuboctahedron]"}, "lowest_mixture_of_other_formulas": [{"formula": "Mg", "share_of_atoms": 0.812}, {"formula": "CaMgSn", "space_group": "Pnma", "share_of_atoms": 0.188, "formation_energy_eV_per_atom": -0.65, "structure_is_from": "the Materials Project"}], "energy_above_that_mixture_meV_per_atom": 84}, "structure": {"cell": {"a": 10.42, "b": 6.353, "c": 11.355}, "sites": [["Ca", "2a", 0, 0, 0], ["Mg", "2b", 0.5, 0, 0.0026], ["Mg", "2b", 0.5, 0, 0.5003], ["Mg", "4c", 0.2431, 0, 0.3385], ["Mg", "4c", 0.2587, 0, 0.836], ["Mg", "4d", 0, 0.2449, 0.7503], ["Mg", "4e", 0.5, 0.2467, 0.253], ["Mg", "8f", 0.2575, 0.2505, 0.0903], ["Sn", "2a", 0, 0, 0.5088]], "relaxed_in": "r²SCAN", "before_relaxation": {"source": "a calculated one from the Alexandria database", "space_group": "Amm2", "cell": {"a": 10.46, "b": 6.37, "c": 11.452}, "sites": [["Ca", "2a", 0, 0, 0], ["Mg", "2b", 0.5, 0, 0.0006], ["Mg", "2b", 0.5, 0, 0.4988], ["Mg", "4c", 0.2413, 0, 0.3388], ["Mg", "4c", 0.2574, 0, 0.8357], ["Mg", "4d", 0, 0.2446, 0.7502], ["Mg", "4e", 0.5, 0.2463, 0.2516], ["Mg", "8f", 0.2566, 0.25, 0.0904], ["Sn", "2a", 0, 0, 0.509]]}}, "notes_on_the_results": {"notes": ["Learned potentials relaxed some other structures of this formula and put them higher, and DFT didn't calculate them, so one may still be lower. The nearest is in space group P-6m2, and is estimated to lie about 25 meV per atom higher.", "No moments survive from a start with parallel spins."]}, "run_times": {"relaxation_and_ground_state": ["The learned potential PET-MAD, first guess at the structure, which DFT may not use (16 atoms): 11 s on 4 vCPUs (AMD EPYC).", "r²SCAN single point, 2 runs (16 atoms): 25 s (108 k-points, light settings) and 32 s (24 k-points, spin-polarised) on 4 vCPUs (Intel Xeon).", "r²SCAN single point, 2 runs (16 atoms): 10 s (108 k-points, spin-polarised, light settings) and 38 s (648 k-points) on 16 vCPUs.", "r²SCAN relaxation, 2 runs (16 atoms): 28 s (108 k-points, 5 steps) and 43 s (648 k-points, 4 steps) on 16 vCPUs (Intel Xeon).", "r²SCAN single point with band energies (16 atoms, 120 k-points, bands at 134 k-points): 66 s on 16 vCPUs (AMD EPYC).", "r²SCAN single point with density of states (16 atoms, 75 k-points, 600-point k-mesh for the density of states): 21 s on 16 vCPUs (Intel Xeon).", "r²SCAN+SOC single point with density of states (16 atoms, 75 k-points, 600-point k-mesh for the density of states): 2.0 min on 16 vCPUs (Intel Xeon).", "Together these used 92 vCPU-minutes."]}}